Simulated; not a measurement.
{"material": "amorphous SiO₂/largely crystalline HfO₂ with an oxide layer of 75% Al and 25% Lu", "family": "dipole layers between amorphous silica and largely crystalline hafnia", "design": {"dopant": "Al", "codopant": "Lu", "share": 25}, "added_cations_1e14_per_cm2": {"Al": 5.44, "Lu": 1.81}, "method": "Learned potentials made this structure. NEP89 quenched the two films, and PET-MAD relaxed them, and then, with every mass set to 25 u, melted the middle of the stack at 5000 K, held it at 3200 K for 4.5 ps, cooled it to 1400 K in 9 ps and then to 100 K, and relaxed it. r²SCAN at 500 eV (PAW, Γ point, dipole correction) then relaxed it for up to 12 steps, towards 0.12 eV/Å. Atoms tagged 0 stayed where the potentials put them, and those tagged 2 moved as one body. The undoped stacks' and crystalline oxides' values were calculated beforehand in the DFT code, with the same PAW files. A threshold shift is the vacuum step of a blank, which is the same stack with a layer of HfO₂, less this stack's.", "check_against_measurements": "This method missed its check: for six elements, differences between mean shifts were 0.32 V off, where 0.25 was allowed and predicting no change gives 0.44. That supports a large change's direction, and not its size. The other quantities are unchecked. Measured with Al alone, in other stacks: +40 mV for each 10¹⁴/cm² (Suarez-Segovia et al., IEEE Electron Device Letters), and +0.12 V for 0.56 nm of its oxide (Zheng et al., IEEE Transactions on Electron Devices, 2022). No measured shift was compared for Lu.", "limits": "There is no silicon channel, gate metal or fixed charge, and the layer was put at the interface by hand. The potentials have no explicit long-range electrostatics. PET-MAD's energies favour large dipoles more than r²SCAN's do, so it probably exaggerates differences between layers. The slab's free faces can set its gap. The melt's height is fixed by an assumed volume for each oxide, which the added thickness mostly repeats.", "note": "This is one small glass. Its step scatters from glass to glass by 0.6 to 1.2 V, depending on the layer, so only the mean of many is a prediction. A state's shares are as the DFT code divides it among the atoms, and another division would give other shares.", "zero_of_the_shifts": "The blank only adds HfO₂ to HfO₂, which should shift nothing, yet its vacuum step lies 0.26 ± 0.05 V from that of the stack with no layer, for an unknown cause. So the zero of these shifts is unsure by about that much, and those from the blank were mostly more negative than the measured ones. This layer's mean shift is negative from the blank and positive from the stack with no layer, so the calculation doesn't show which way it moves a threshold.", "threshold_shift_of_all_cells_V": {"mean": -0.041, "standard_error": 0.077, "cells": 127, "mean_from_the_stack_with_no_layer": 0.223}, "r2SCAN": {"vacuum_step_hafnia_less_silica_eV": -1.08, "slab_gap_eV": 4.292, "highest_filled_state_shares": {"Si": 0.0, "O": 0.95, "Hf": 0.03, "Lu": 0.0, "Al": 0.01}, "lowest_empty_state_shares": {"Si": 0.0, "O": 0.4, "Hf": 0.6, "Lu": 0.0, "Al": 0.0}, "threshold_shift_V": -0.187, "largest_force_left_eV_per_angstrom": 0.057, "dopants": {"Al": {"effective_coordination_number": 4.07, "oxygen_bond_angstrom": 1.772, "share_of_its_oxygens_on_Si": 0.32, "share_of_its_oxygens_on_Hf": 0.53}, "Lu": {"effective_coordination_number": 4.16, "oxygen_bond_angstrom": 2.151, "share_of_its_oxygens_on_Si": 0.22, "share_of_its_oxygens_on_Hf": 0.56}}, "Si_O_Si_bridges": 42, "oxygens_on_one_Si": 11, "O_O_bonds": 0}, "structure_from_the_learned_potentials": {"cell_angstrom": [10.5, 10.5, 29.0], "elements": "Si O Si O O O O O O Si O O Si O O O Si O O O Si O O O Si O O O O O Si O Si Si Si Si Si Si O O O O O Si Si O O O Si O O Si O Si Si O O Si O Si O O O O Si O O O O O Si O O O O Hf O O O O Hf O O Hf O Hf Hf O O O O O Hf O Hf O Hf O Hf Hf Hf O Hf O Hf O Hf O Hf O O Hf O O Hf O Hf O O O O O O Hf Hf Hf Hf O O O O Hf O O O O O O O O O Hf O O Lu O O Al O O Al O O Al O Al O O Al Al O Lu O O", "tags": "11010110011110111000000011111010111100011100100100101001100110111001000112222112122212121111211211121212221122211211221112111221122222221111221211111111111111111111", "positions_angstrom": [[8.111, 6.368, 12.143], [8.1, 0.078, 12.429], [9.562, 9.841, 6.667], [7.516, 9.497, 19.839], [8.583, 8.67, 6.059], [1.48, 6.616, 11.332], [1.402, 2.739, 9.948], [3.155, 3.699, 8.222], [9.185, 4.072, 5.963], [3.101, 6.808, 11.06], [2.724, 0.334, 10.065], [3.583, 6.957, 15.446], [7.745, 8.259, 9.849], [2.905, 9.26, 7.955], [3.463, 8.228, 10.344], [6.107, 3.414, 10.375], [2.587, 9.316, 9.524], [1.441, 1.63, 7.658], [7.373, 2.01, 6.142], [2.531, 6.176, 7.672], [7.741, 3.559, 6.594], [5.068, 5.57, 7.952], [2.299, 7.861, 5.732], [6.284, 1.317, 8.414], [1.636, 1.349, 10.76], [9.63, 2.378, 12.821], [9.003, 9.25, 9.811], [7.115, 5.124, 12.29], [0.208, 0.542, 10.83], [8.574, 0.166, 7.684], [7.053, 9.345, 12.429], [7.752, 3.458, 8.249], [5.344, 10.484, 14.607], [7.059, 2.491, 9.392], [6.21, 3.727, 12.005], [8.354, 1.714, 12.1], [7.122, 0.737, 7.157], [2.515, 6.272, 6.055], [0.587, 4.054, 7.678], [2.178, 1.732, 12.188], [4.794, 3.774, 12.746], [3.521, 5.602, 10.074], [2.121, 0.061, 5.754], [1.067, 1.28, 6.089], [8.335, 7.68, 14.898], [4.037, 5.784, 5.578], [10.129, 0.573, 5.755], [1.06, 8.841, 9.741], [3.575, 5.255, 8.507], [0.416, 9.106, 7.179], [7.028, 2.493, 12.658], [7.108, 8.424, 6.758], [7.291, 8.109, 16.014], [5.492, 5.781, 6.392], [1.964, 9.177, 6.629], [6.681, 8.921, 10.905], [7.702, 7.797, 13.133], [1.657, 3.068, 8.394], [7.347, 8.009, 8.318], [0.413, 7.227, 12.365], [8.103, 6.858, 10.6], [6.373, 9.893, 6.599], [3.773, 6.731, 12.504], [10.26, 8.636, 11.96], [10.37, 9.496, 10.587], [0.985, 2.749, 5.38], [1.237, 5.369, 5.507], [8.159, 1.858, 10.437], [6.233, 7.219, 6.126], [6.572, 4.59, 6.066], [0.334, 4.105, 6.077], [8.6, 6.093, 14.969], [2.41, 1.95, 18.245], [2.33, 8.18, 21.8], [0.566, 3.246, 23.615], [4.078, 7.066, 22.086], [5.824, 5.659, 21.6], [0.457, 1.552, 19.912], [7.258, 3.451, 15.982], [7.583, 0.439, 23.551], [6.104, 0.476, 19.512], [4.074, 3.25, 23.613], [0.573, 0.437, 23.557], [4.072, 1.815, 22.088], [9.071, 3.906, 18.412], [0.578, 7.063, 22.093], [9.45, 5.51, 19.531], [7.57, 3.249, 23.61], [5.532, 2.482, 17.875], [9.663, 6.42, 17.7], [0.576, 6.84, 19.896], [2.356, 2.607, 14.54], [9.321, 4.399, 23.188], [6.668, 0.695, 15.096], [5.588, 5.902, 19.267], [2.317, 0.402, 21.603], [9.36, 0.111, 19.416], [1.987, 5.146, 14.452], [8.638, 4.809, 16.533], [2.32, 4.398, 23.188], [2.286, 0.361, 19.501], [5.822, 2.93, 21.793], [0.529, 7.976, 18.089], [4.071, 5.69, 23.554], [0.568, 1.812, 22.086], [4.085, 8.498, 23.614], [7.334, 8.38, 18.041], [3.931, 4.12, 19.779], [5.823, 4.4, 23.182], [7.578, 8.499, 23.612], [5.829, 8.182, 21.791], [3.747, 8.375, 17.019], [9.496, 1.288, 17.769], [9.321, 5.659, 21.607], [2.375, 5.426, 19.468], [4.489, 5.119, 17.654], [9.331, 9.651, 23.184], [9.332, 8.18, 21.799], [4.196, 1.366, 19.97], [3.437, 9.616, 18.541], [9.268, 9.039, 17.99], [0.583, 8.495, 23.62], [0.724, 9.553, 19.402], [2.981, 5.165, 16.292], [0.389, 2.9, 18.215], [7.574, 1.815, 22.082], [5.831, 9.648, 23.183], [7.56, 6.694, 19.782], [9.593, 8.641, 14.878], [5.826, 0.406, 21.6], [7.569, 5.691, 23.56], [7.578, 7.066, 22.087], [4.075, 0.439, 23.556], [2.32, 2.927, 21.803], [9.327, 0.405, 21.596], [2.315, 5.654, 21.604], [4.482, 9.615, 15.663], [6.901, 5.254, 17.677], [3.942, 6.764, 20.032], [5.737, 9.558, 13.299], [0.572, 5.688, 23.565], [2.33, 9.648, 23.188], [7.633, 1.592, 19.893], [9.32, 2.933, 21.794], [7.524, 1.494, 16.74], [5.417, 7.64, 18.092], [4.502, 3.909, 15.558], [0.792, 8.957, 14.885], [10.182, 3.558, 16.032], [6.56, 10.266, 17.701], [2.483, 1.031, 13.738], [2.362, 6.791, 17.844], [1.81, 4.316, 17.625], [3.987, 2.696, 18.759], [9.696, 6.13, 12.54], [4.099, 2.99, 14.133], [0.624, 4.279, 19.786], [4.287, 1.144, 14.013], [2.802, 6.631, 13.915], [5.78, 4.032, 16.858], [1.282, 7.583, 13.725], [0.497, 3.478, 14.081], [1.519, 8.718, 16.48], [1.426, 10.34, 14.188]]}, "structure_after_r2SCAN": {"cell_angstrom": [10.5, 10.5, 29.0], "elements": "Si O Si O O O O O O Si O O Si O O O Si O O O Si O O O Si O O O O O Si O Si Si Si Si Si Si O O O O O Si Si O O O Si O O Si O Si Si O O Si O Si O O O O Si O O O O O Si O O O O Hf O O O O Hf O O Hf O Hf Hf O O O O O Hf O Hf O Hf O Hf Hf Hf O Hf O Hf O Hf O Hf O O Hf O O Hf O Hf O O O O O O Hf Hf Hf Hf O O O O Hf O O O O O O O O O Hf O O Lu O O Al O O Al O O Al O Al O O Al Al O Lu O O", "tags": "11010110011110111000000011111010111100011100100100101001100110111001000112222112122212121111211211121212221122211211221112111221122222221111221211111111111111111111", "positions_angstrom": [[8.044, 6.29, 12.092], [7.975, -0.003, 12.404], [9.562, 9.841, 6.667], [7.298, 9.325, 19.715], [8.583, 8.67, 6.059], [1.44, 6.561, 11.263], [1.382, 2.728, 9.944], [3.155, 3.699, 8.222], [9.185, 4.072, 5.963], [3.065, 6.792, 11.036], [2.682, 0.323, 10.115], [3.464, 6.787, 15.394], [7.717, 8.219, 9.847], [2.905, 9.26, 7.955], [3.426, 8.222, 10.344], [6.058, 3.384, 10.335], [2.56, 9.315, 9.525], [1.441, 1.63, 7.658], [7.373, 2.01, 6.142], [2.531, 6.176, 7.672], [7.741, 3.559, 6.594], [5.068, 5.57, 7.952], [2.299, 7.861, 5.732], [6.284, 1.317, 8.414], [1.567, 1.339, 10.772], [9.536, 2.248, 12.777], [8.962, 9.222, 9.824], [7.025, 5.066, 12.238], [0.158, 0.509, 10.806], [8.574, 0.166, 7.684], [6.937, 9.26, 12.384], [7.752, 3.458, 8.249], [5.196, 10.343, 14.526], [7.038, 2.483, 9.377], [6.124, 3.668, 11.968], [8.244, 1.624, 12.07], [7.122, 0.737, 7.157], [2.515, 6.272, 6.055], [0.587, 4.054, 7.678], [2.009, 1.744, 12.24], [4.69, 3.684, 12.677], [3.529, 5.591, 10.068], [2.121, 0.061, 5.754], [1.067, 1.28, 6.089], [8.202, 7.555, 14.805], [4.037, 5.784, 5.578], [10.129, 0.573, 5.755], [1.032, 8.83, 9.709], [3.575, 5.255, 8.507], [0.416, 9.106, 7.179], [6.938, 2.433, 12.622], [7.108, 8.424, 6.758], [7.131, 8.009, 15.878], [5.492, 5.781, 6.392], [1.964, 9.177, 6.629], [6.602, 8.851, 10.853], [7.622, 7.723, 13.059], [1.657, 3.068, 8.394], [7.347, 8.009, 8.318], [0.358, 7.134, 12.306], [8.06, 6.798, 10.558], [6.373, 9.893, 6.599], [3.726, 6.697, 12.48], [10.237, 8.565, 11.929], [10.342, 9.455, 10.575], [0.985, 2.749, 5.38], [1.237, 5.369, 5.507], [8.107, 1.806, 10.415], [6.233, 7.219, 6.126], [6.572, 4.59, 6.066], [0.334, 4.105, 6.077], [8.416, 5.96, 14.839], [2.21, 1.729, 18.102], [2.118, 7.978, 21.673], [0.355, 3.044, 23.488], [3.867, 6.864, 21.96], [5.613, 5.458, 21.474], [0.254, 1.365, 19.79], [7.085, 3.301, 15.873], [7.371, 0.237, 23.425], [5.883, 0.299, 19.398], [3.863, 3.048, 23.487], [0.362, 0.235, 23.431], [3.861, 1.613, 21.962], [8.879, 3.728, 18.266], [0.367, 6.861, 21.967], [9.245, 5.33, 19.397], [7.359, 3.047, 23.484], [5.337, 2.334, 17.762], [9.494, 6.228, 17.556], [0.361, 6.659, 19.769], [2.274, 2.44, 14.612], [9.11, 4.197, 23.062], [6.53, 0.533, 15.014], [5.411, 5.752, 19.156], [2.106, 0.201, 21.477], [9.169, -0.08, 19.297], [1.924, 4.978, 14.306], [8.475, 4.656, 16.392], [2.109, 4.196, 23.062], [2.088, 0.17, 19.382], [5.611, 2.729, 21.667], [0.345, 7.785, 17.975], [3.86, 5.488, 23.428], [0.357, 1.611, 21.96], [3.873, 8.296, 23.488], [7.132, 8.244, 17.916], [3.68, 3.893, 19.684], [5.612, 4.198, 23.056], [7.367, 8.297, 23.486], [5.618, 7.981, 21.665], [3.572, 8.227, 16.922], [9.318, 1.093, 17.655], [9.11, 5.457, 21.481], [2.188, 5.223, 19.354], [4.315, 4.938, 17.584], [9.12, 9.449, 23.058], [9.121, 7.979, 21.673], [3.985, 1.19, 19.844], [3.284, 9.425, 18.478], [9.076, 8.831, 17.903], [0.372, 8.294, 23.494], [0.539, 9.367, 19.267], [2.832, 4.989, 16.21], [0.202, 2.722, 18.1], [7.362, 1.613, 21.956], [5.62, 9.446, 23.057], [7.374, 6.512, 19.679], [9.503, 8.458, 14.821], [5.614, 0.204, 21.474], [7.358, 5.489, 23.434], [7.367, 6.864, 21.961], [3.864, 0.237, 23.43], [2.108, 2.725, 21.676], [9.116, 0.204, 21.47], [2.103, 5.453, 21.478], [4.294, 9.494, 15.564], [6.742, 5.115, 17.56], [3.743, 6.568, 19.905], [5.597, 9.415, 13.223], [0.361, 5.486, 23.439], [2.118, 9.446, 23.062], [7.42, 1.413, 19.759], [9.109, 2.731, 21.668], [7.337, 1.364, 16.683], [5.234, 7.472, 17.981], [4.393, 3.801, 15.453], [0.691, 8.81, 14.808], [10.033, 3.421, 15.903], [6.356, 10.111, 17.581], [2.373, 0.909, 13.735], [2.171, 6.593, 17.712], [1.663, 4.104, 17.519], [3.772, 2.509, 18.624], [9.633, 6.05, 12.464], [3.986, 2.87, 14.048], [0.417, 4.092, 19.656], [4.18, 1.025, 13.903], [2.729, 6.486, 13.85], [5.624, 3.89, 16.77], [1.205, 7.432, 13.687], [0.443, 3.316, 13.991], [1.392, 8.595, 16.409], [1.334, 10.168, 14.068]]}, "run_times": ["melt and quench of 2 cells with the learned potential PET-MAD, 64 runs (164 atoms): 2,126 to 6,002 s each on 4 vCPUs (AMD EPYC, Intel Xeon).", "r²SCAN relaxation, 128 runs (164 atoms): 113 to 1,000 s each on 16 vCPUs (AMD EPYC, Intel Xeon).", "HSE06 single point, 4 runs (164 atoms): 379 to 558 s each on 16 vCPUs (AMD EPYC)."]}